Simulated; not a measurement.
{"property": "segregation of a dopant, solute or vacancy to a planar fault", "host": "Ir", "host_structure": "fcc", "fault": "intrinsic stacking fault on (1 1 1)", "guest": "Cr on a site of Ir", "series": ["Guests on sites of Ir at the intrinsic stacking fault on (1 1 1) in fcc Ir"], "definition": "A segregation energy is that of the cell with the guest at a site, less that with it at the reference, 12.2 Å from the fault's middle. A negative one means that the fault binds the guest.", "method": "r²SCAN, with plane waves and PAW, in a fixed periodic cell of 132 sites, in which the faults lie 24 Å apart and the guest 9.4 Å from its images. The learned potential PET-MAD, which knows no charge, relaxed 15 starts, with the guest or its neighbours pushed off each site. r²SCAN relaxed every atom, from each ideal site, keeping each start's symmetry. The plane waves faded out smoothly about a cutoff of 570 eV, with Gaussian smearing of 0.2 eV, and energies are taken to zero width. It was relaxed on 4×4×1 k-points, and its energy is on 7×7×2. The DFT code's search for lower electronic states ran on each final structure, on the coarser mesh, and included magnetic ones. PBEsol and RPBE repeated the main sites as single points on r²SCAN's structures, at 390 and 390 eV. The structures were scaled by 0.996 for PBEsol and 1.011 for RPBE, which brings the pure host to that functional's own volume. There is no spin–orbit coupling, and no vibration or temperature. Neighbours are listed out to 3.32 Å, or to 1.22 times the nearest one's distance if that is more.", "known_errors": "No segregation energy has been checked directly. The changes that they imply in an intrinsic fault's energy missed their check against four measured alloys of Cu and Ag, with 5 to 10% of solute: all fell, as measured, but the median error was 75% (8 mJ/m²), and the three of Cu fell too far. Wider or longer cells, or denser k-meshes, moved the energies of ten substitutional solutes in nonmagnetic elemental metals by 0.005 eV (5%) on average, and at most by 0.02. Larger cells weren't tried in compounds. A search with three times the starts and no symmetry changed one of 13 cases drawn at random, none of them an interstitial, by over 0.01 eV. That was Ni in TiN, by 0.06, which can leave its site in several directions. A metal's expansion is an estimate, corrected by the finer mesh's stress and a guessed stiffness, and can differ by 0.05 Å from its relaxed structure's.", "doubts": ["Some of these results are doubtful; see the notes after them."], "segregation_energy_on_the_site_nearest_the_fault's_middle_eV": {"r2SCAN": -0.153, "PBEsol": -0.213, "RPBE": -0.161}, "agreement": "The methods agree on the sign. They span 0.06, or 34% of their mean size.", "sites": [{"height_ang": -1.12, "segregation_energy_eV": {"r2SCAN": -0.153, "PBEsol": -0.213, "RPBE": -0.161}, "r2SCAN": {"without_the_guest": {"stacking": "hexagonal", "neighbours_ang": "9 Ir at 2.718, 3 Ir at 2.741", "bader_charge_e": -0.02}, "neighbours_ang": "9 Ir at 2.696, 3 Ir at 2.706", "move_off_the_site_ang": 0.02, "bader_charge_e": 1.12, "moment_muB": 2.28, "segregation_on_the_coarser_mesh_eV": -0.175}}, {"height_ang": -3.34, "segregation_energy_eV": {"r2SCAN": -0.135, "PBEsol": -0.135, "RPBE": -0.12}, "r2SCAN": {"without_the_guest": {"stacking": "cubic", "neighbours_ang": "6 Ir at 2.715, 6 Ir at 2.719", "bader_charge_e": 0.02}, "neighbours_ang": "3 Ir at 2.673, 6 Ir at 2.691, 3 Ir at 2.710", "move_off_the_site_ang": 0.02, "bader_charge_e": 1.14, "moment_muB": 2.19, "segregation_on_the_coarser_mesh_eV": -0.131}}, {"height_ang": -5.55, "segregation_energy_eV": {"r2SCAN": 0.011}, "r2SCAN": {"without_the_guest": {"stacking": "cubic", "neighbours_ang": "3 Ir at 2.713, 9 Ir at 2.720", "bader_charge_e": 0.0}, "neighbours_ang": "9 Ir at 2.692, 3 Ir at 2.698", "move_off_the_site_ang": 0.0, "bader_charge_e": 1.13, "moment_muB": 2.21, "segregation_on_the_coarser_mesh_eV": 0.031}}, {"height_ang": -10.0, "segregation_energy_eV": {"r2SCAN": -0.007}, "r2SCAN": {"without_the_guest": {"stacking": "cubic", "neighbours_ang": "12 Ir at 2.719", "bader_charge_e": 0.0}, "neighbours_ang": "12 Ir at 2.695", "move_off_the_site_ang": 0.0, "bader_charge_e": 1.13, "moment_muB": 2.22, "segregation_on_the_coarser_mesh_eV": 0.005}}, {"height_ang": -12.22, "role": "the reference", "stands_at_eV": 0.0, "r2SCAN": {"without_the_guest": {"stacking": "cubic", "neighbours_ang": "12 Ir at 2.719", "bader_charge_e": 0.0}, "neighbours_ang": "12 Ir at 2.695", "move_off_the_site_ang": 0.0, "bader_charge_e": 1.13, "moment_muB": 2.22}}], "change_in_the_fault's_energy_for_each_percent_of_those_sites_mJ_per_m2": {"about": "It's an estimate for dilute guests spread at random, with no segregation. One part sums the energies on the 6 atomic planes of Ir nearest the fault, and is uncertain by about 1.1, from the reference alone. The other is from the clean fault's energies in the DFT code under biaxial strains of ±2%, as each per cent changes the lattice by −0.037%, taken as alike along all axes.", "r2SCAN": -13.2, "its_parts": {"from_the_sites": -13.8, "from_the_lattice": 0.6}}, "relaxation_volume_at_the_reference_from_the_cell's_pressure_r2SCAN_ang3": -1.6, "clean_fault_r2SCAN": {"energy_mJ_per_m2": 437, "expansion_along_the_normal_ang": 0.01, "volume_for_each_site_ang3": 14.22}, "perfect_crystal_r2SCAN": {"space_group": "Fm-3m (225)", "unstrained_cell_to_which_the_indices_refer": {"a_ang": 3.845, "b_ang": 3.845, "c_ang": 3.845, "alpha": 90.0, "beta": 90.0, "gamma": 90.0}, "bulk_modulus_at_fixed_shape_and_sites_GPa": 377}, "structures_r2SCAN": {"about": "The atoms are those nearest the guest, in Å from it, with z along the fault's normal.", "cell_ang": [[8.157, -4.709, 0.0], [0.0, 9.419, 0.0], [0.0, 0.0, 24.431]], "at_a_height_of_-1.12_ang": ["Cr 0.000 0.000 0.000", "Ir 1.345 2.336 -0.022", "Ir 2.695 -0.003 -0.022", "Ir -1.350 -2.333 -0.022", "Ir 1.350 -2.333 -0.022", "Ir -2.695 -0.003 -0.022", "Ir -1.345 2.336 -0.022", "Ir 1.358 0.784 2.195", "Ir 0.000 -1.568 2.195", "Ir -1.358 0.784 2.195", "Ir 1.347 0.778 -2.214", "Ir 0.000 -1.556 -2.214", "Ir -1.347 0.778 -2.214", "Ir -2.716 -1.568 2.218", "Ir 2.716 -1.568 2.218", "Ir 0.000 3.136 2.218", "Ir -2.713 -1.566 -2.229", "Ir 2.713 -1.566 -2.229", "Ir 0.000 3.132 -2.229", "Ir 0.000 0.000 4.420", "Ir 2.717 3.138 2.218", "Ir 4.076 0.784 2.218", "Ir -1.359 -3.922 2.218", "Ir 1.359 -3.922 2.218", "Ir -4.076 0.784 2.218", "Ir -2.717 3.138 2.218", "Ir -4.076 -2.353 -0.021", "Ir 0.000 4.707 -0.021", "Ir 4.076 -2.353 -0.021", "Ir 2.719 3.136 -2.229"], "at_the_reference": ["Cr 0.000 0.000 0.000", "Ir 1.346 2.332 0.000", "Ir 2.693 0.000 0.000", "Ir -1.346 -2.332 0.000", "Ir 1.346 -2.332 0.000", "Ir -2.693 0.000 0.000", "Ir -1.346 2.332 0.000", "Ir 1.348 0.778 -2.201", "Ir -1.348 -0.778 2.201", "Ir 1.348 -0.778 2.201", "Ir 0.000 -1.556 -2.201", "Ir 0.000 1.556 2.201", "Ir -1.348 0.778 -2.201", "Ir 2.715 1.568 2.213", "Ir -2.715 -1.568 -2.213", "Ir 0.000 -3.135 2.213", "Ir 2.715 -1.568 -2.213", "Ir -2.715 1.568 2.213", "Ir 0.000 3.135 -2.213", "Ir 1.357 0.784 4.434", "Ir -1.357 -0.784 -4.434", "Ir 0.000 -1.567 4.434", "Ir 1.357 -0.784 -4.434", "Ir -1.357 0.784 4.434", "Ir 0.000 1.567 -4.434", "Ir -4.077 -0.787 2.216", "Ir 2.720 3.137 -2.216", "Ir -2.720 -3.137 2.216", "Ir 4.077 0.787 -2.216", "Ir -1.357 -3.924 -2.216"]}, "notes_on_the_results": {"doubts": ["In PBEsol the largest moments at the main sites are 0.66, 0 and 0.42 μB, unlike r²SCAN's, so its energies are of another magnetic state.", "In RPBE the largest moments at the main sites are 1.53, 1.38 and 1.47 μB, unlike r²SCAN's, so its energies are of another magnetic state."]}, "run_times": ["r²SCAN relaxation of the perfect crystal, in the DFT code (1 atoms): 14 s on 8 vCPUs (AMD EPYC).", "r²SCAN relaxation of a fault, with single points of it and of the perfect crystal, in the DFT code, in which at least one calculation stopped for want of memory (11 atoms): 489 s on 16 vCPUs (AMD EPYC).", "a search of a guest's sites and forms on the learned potential PET-MAD (132 atoms): 72 s on 16 vCPUs (AMD EPYC).", "r²SCAN runs of the wide cell without a guest, in the DFT code, 2 runs (132 atoms): 149 to 470 s each on 16 vCPUs (AMD EPYC, Intel Xeon).", "r²SCAN relaxation and single point of a guest at one site, in the DFT code, 5 runs (132 atoms): 1,176 to 2,494 s each on 16 vCPUs (AMD EPYC, Intel Xeon).", "PBEsol search for the perfect crystal's volume, in the DFT code (1 atoms): 5 s on 8 vCPUs (AMD EPYC).", "PBEsol single points on r²SCAN's structures, in the DFT code, 3 runs (132 atoms): 980 to 1,876 s each on 16 vCPUs (AMD EPYC, Intel Xeon).", "RPBE search for the perfect crystal's volume, in the DFT code (1 atoms): 4 s on 8 vCPUs (AMD EPYC).", "RPBE single points on r²SCAN's structures, in the DFT code, 3 runs (132 atoms): 574 to 1,445 s each on 16 vCPUs (AMD EPYC, Intel Xeon)."]}